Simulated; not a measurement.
{"formula": "ZnNiSnF6", "space_group": "P312", "property": "effective masses", "method": {"name": "r²SCAN+U without spin–orbit coupling or phonons, as the bare bands' conductivity masses, averaged over each edge's carriers at 300 K", "program": "The DFT code and BoltzTraP2 26.3.1"}, "notes": ["A carrier's mass is the harmonic mean over directions.", "The distance to the next band is the least at one k-point, among the states within 0.1 eV of the edge.", "The masses are averaged over magnetic domains.", "Spin–orbit coupling on its heavy atoms can change the masses markedly.", "The moments are held in their order, which a real crystal may have lost at 300 K. Another order, even of nearly the same energy, can halve or double a heavy mass.", "These masses can depend strongly on the U, and with the same U two codes differed by a quarter in one of our tests. Real carriers in such a crystal may hop as small polarons, which are left out.", "The remaining notes are on the crystal's structure and ground state.", "In our tests on five chlorides and bromides, the gap in r²SCAN with a U was up to 1.5 eV too narrow. We have tested no fluoride, whose gap may be several eV too narrow.", "r²SCAN+U can choose the wrong magnetic order, or give one to a crystal that really has none."], "caution": "Some of these results are doubtful; see the notes after them.", "values": {"electron_mass_mₑ": 5.1, "electron_masses_by_direction_mₑ": {"in the ab plane": 6.1, "along c": 3.8}, "electron_density_of_states_mass_mₑ": 6.6, "effective_density_of_conduction_states_at_300_K_per_cm3": 4.3e+20, "distance_to_the_next_conduction_band_of_its_spin_eV": 0.03, "hole_mass_mₑ": 1.6, "hole_masses_by_direction_mₑ": {"in the ab plane": 1.7, "along c": 1.5}, "hole_density_of_states_mass_mₑ": 2.3, "effective_density_of_valence_states_at_300_K_per_cm3": 9e+19, "distance_to_the_next_valence_band_of_its_spin_eV": 0.1}, "structure": {"cell": {"a": 5.299, "c": 5.13}, "sites": [["Zn", "1a", 0, 0, 0], ["Ni", "1c", "1/3", "2/3", 0], ["Sn", "1f", "2/3", "1/3", 0.5], ["F", "6l", 0.0306, 0.3365, 0.7852]], "relaxed_in": "r²SCAN+U (U = 2.4 eV on Ni)", "starting_structure": "a calculated one from the Alexandria database"}, "ground_state": {"method": "r²SCAN+U", "program": "dft", "energy_above_hull_meV_per_atom": 49, "magnetic_order": "antiferromagnetic"}, "notes_on_the_results": {"notes": ["The magnetic cell is twice as large as the crystal's primitive cell. That folds the bands, so the next band can be the same one, brought from another wavevector."], "on_the_method": {"known_error": "We have no test on magnets or on bands as narrow as its electrons', whose masses depend strongly on the functional and the U, and whose real carriers often hop as small polarons."}}, "run_times": {"this_property": ["r²SCAN+U single point with band energies, 6 runs (18 atoms, 192 k-points, spin-polarised): from 25 s (bands at 2 k-points) to 1.9 min (bands at 290 k-points) on 16 vCPUs (AMD EPYC), summing to 7.5 min.", "BoltzTraP2, band interpolation and Boltzmann transport (18 atoms, 10 bands, 543 irreducible k-points): 8 s on 4 vCPUs (Intel Xeon).", "Together these used 2.0 vCPU-hours."]}}